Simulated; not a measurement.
{"formula": "RbPO3", "space_group": "P2_1/c", "property": "Seebeck coefficient against doping and temperature", "of": {"carriers": "electrons"}, "method": {"name": "Boltzmann equation at a constant relaxation time, on r²SCAN's bands with spin–orbit coupling", "program": "The DFT code and BoltzTraP2 26.3.1", "known_error": "In our only tests with gaps over 1 eV in r²SCAN, on three oxides and TiCoSb, whose gaps reach 2.2 eV, it fell short of all 14 measured coefficients, typically by a third. Our checks add no k-points between the lines that a note describes, so a value can occasionally be off by several times what they show, above all where many bands cross near an edge, as in a supercell."}, "notes": ["Each mass is that of one parabolic band with as many electrons and the same conductivity or Seebeck coefficient.", "The values without an axis are for grains of all orientations side by side. In so low a symmetry the axes are the conductivity's principal ones, which are found anew at each doping and temperature.", "While one sign of carrier conducts, the coefficient depends on how the relaxation time changes with energy, and not on its length. The second set of values has scattering in proportion to the density of states, which in doped crystals missed measurements by more, nearly always falling short, and sometimes had the wrong sign.", "The highest power factor is sought among the dopings of 10¹⁷ to 10²¹ per cm³ that give the coefficient the carriers' own sign, and leave the Fermi level within 0.5 eV of the gap.", "Doping only moves the Fermi level in the static crystal's bands, which is crude at 10²¹ per cm³. Phonon drag and polarons are left out, and whether the crystal can be so doped or so heated isn't calculated.", "The remaining notes are on the crystal's structure and ground state.", "The gap in r²SCAN is typically 20 to 30% too narrow, by our tests."], "caution": "Some of these results are doubtful; see the notes after them.", "values": {"net_doping_per_cm3": [1e+18, 1e+19, 1e+20, 1e+21], "seebeck_coefficient_microvolt_per_K": {"300 K": [-400, -210, -67, null], "600 K": [-490, -295, -121, null], "900 K": [-543, -346, -162, null]}, "seebeck_coefficient_with_scattering_by_density_of_states_microvolt_per_K": {"300 K": [-356, -170, -44, null], "600 K": [-444, -250, -86, null], "900 K": [-495, -299, -122, null]}, "seebeck_coefficient_by_axis_microvolt_per_K": {"best conducting": {"300 K": [-400, -210, -67, null], "600 K": [-490, -295, -121, null], "900 K": [-543, -346, -163, null]}, "second": {"300 K": [-400, -210, -67, null], "600 K": [-490, -295, -121, null], "900 K": [-543, -346, -162, null]}, "third": {"300 K": [-400, -210, -67, null], "600 K": [-490, -295, -121, null], "900 K": [-543, -346, -163, null]}}, "conductivity_over_relaxation_time_1e18_per_ohm_m_s": {"300 K": [0.057, 0.57, 5.5, null], "600 K": [0.056, 0.56, 5.5, null], "900 K": [0.055, 0.55, 5.4, null]}, "conductivity_over_relaxation_time_by_axis_1e18_per_ohm_m_s": {"best conducting": {"300 K": [0.058, 0.57, 5.6, null], "600 K": [0.056, 0.56, 5.5, null], "900 K": [0.055, 0.55, 5.4, null]}, "second": {"300 K": [0.057, 0.57, 5.5, null], "600 K": [0.056, 0.56, 5.5, null], "900 K": [0.055, 0.55, 5.4, null]}, "third": {"300 K": [0.057, 0.57, 5.5, null], "600 K": [0.056, 0.56, 5.5, null], "900 K": [0.055, 0.55, 5.4, null]}}, "fermi_level_above_the_conduction_band_bottom_eV": {"300 K": [-0.05, 0.02, 0.16, null], "600 K": [-0.16, -0.04, 0.14, null], "900 K": [-0.29, -0.11, 0.12, null]}, "conductivity_mass_in_electron_masses": {"300 K": [0.49, 0.49, 0.51, null], "600 K": [0.5, 0.5, 0.51, null], "900 K": [0.51, 0.51, 0.52, null]}, "seebeck_mass_in_electron_masses": {"300 K": [0.48, 0.48, 0.49, null], "600 K": [0.49, 0.49, 0.49, null], "900 K": [0.49, 0.49, 0.49, null]}, "highest_power_factor_over_relaxation_time_1e10_W_per_m_K2_s": {"300 K": 2.9, "600 K": 8.1, "900 K": 14}, "doping_at_that_power_factor_per_cm3": {"300 K": 3e+19, "600 K": 9e+19, "900 K": 1e+20}, "seebeck_coefficient_at_that_power_factor_microvolt_per_K": {"300 K": -130, "600 K": -131, "900 K": -136}, "gap_of_these_bands_eV": 6.06}, "structure": {"cell": {"a": 6.49, "b": 4.234, "c": 13.142, "beta": 113.26}, "sites": [["Rb", "4e", 0.186, 0.1393, 0.4084], ["P", "4e", 0.3607, 0.507, 0.679], ["O", "4e", 0.1516, 0.1432, 0.1767], ["O", "4e", 0.3647, 0.6596, 0.5779], ["O", "4e", 0.4349, 0.7447, 0.2811]], "relaxed_in": "r²SCAN", "starting_structure": "a measured one from the Crystallography Open Database"}, "ground_state": {"method": "r²SCAN", "program": "dft", "energy_above_hull_meV_per_atom": 0, "magnetic_order": "none"}, "notes_on_the_results": {"notes": ["The bands have a gap of 6.06 eV, against a gap of 6.06 eV without spin–orbit coupling.", "The sums count the calculated bands' states within 1.2 eV of the band edges, with BoltzTraP2's limit on the Fermi function's argument (fd._FD_XMAX) set to 60. For the second set, our script finds the mean squared velocity at each energy in bins of 0.005 meV, on up to eight randomly shifted k-meshes.", "BoltzTraP2 interpolated the bands from 722 k-points that symmetry leaves distinct, and misses further points near the edges by about 1 meV. The crystal's lattice planes lie up to 12.1 Å apart, so each k-point near a band edge was put on a line of 16 across the zone, at right angles to those planes. As a check, the sums were repeated with lines of half as many, and with a Fourier series that is smoother from one line to the next, each time with other random shifts. That changes the given tables of Seebeck coefficients and conductivities by 1% or less, with a coefficient's size taken as at least 86 μV/K and at most 500.", "A null Seebeck coefficient at one doping is where the Fermi level would lie over 0.5 eV beyond the gap, which wasn't calculated."]}, "run_times": {"this_property": ["r²SCAN+SOC single point with band energies, 3 runs (20 atoms, 36 k-points): from 30 s (bands at 47 k-points) to 59 s (bands at 73 k-points) on 16 vCPUs (Intel Xeon), summing to 2.1 min.", "r²SCAN+SOC single point with band energies, 3 runs (20 atoms, 36 k-points): from 51 s (bands at 196 k-points) to 3.1 min (bands at 197 k-points) on 16 vCPUs (Intel Xeon), summing to 5.3 min.", "BoltzTraP2, band interpolation and Boltzmann transport, 3 runs (20 atoms, 14 bands): from 15 s (368 irreducible k-points) to 31 s (722 irreducible k-points) on 4 vCPUs (AMD EPYC), summing to 65 s.", "Together these used 2.0 vCPU-hours."]}}